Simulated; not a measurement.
{"formula": "CuH", "space_group": "P6_3mc", "property": "Seebeck coefficient against doping and temperature", "of": {"carriers": "holes"}, "method": {"name": "Boltzmann equation at a constant relaxation time, on HSE06's bands with spin–orbit coupling, as our own script fitted them to its levels and r²SCAN's", "program": "The DFT code and BoltzTraP2 26.3.1", "known_error": "In our tests on 16 doped crystals with gaps under 1 eV in r²SCAN, it missed 66 measured coefficients by 20 μV/K in the median, and nine in ten by under 70."}, "notes": ["BoltzTraP2 interpolated the bands from 442 k-points that symmetry leaves distinct, and misses further points near the edges by about 1 meV.", "Each mass is that of one parabolic band with as many holes and the same conductivity or Seebeck coefficient.", "The values without an axis are for grains of all orientations side by side.", "While one sign of carrier conducts, the coefficient depends on how the relaxation time changes with energy, and not on its length. The second set of values has scattering in proportion to the density of states, which in doped crystals missed measurements by more, nearly always falling short, and sometimes had the wrong sign.", "Doping only moves the Fermi level in the static crystal's bands, which is crude at 10²¹ per cm³. Phonon drag and polarons are left out, and whether the crystal can be so doped or so heated isn't calculated."], "caution": "Some of these results are doubtful; see the notes after them.", "values": {"net_doping_per_cm3": [1e+18, 1e+19, 1e+20, 1e+21], "seebeck_coefficient_microvolt_per_K": {"300 K": [521, 327, 159, 54], "600 K": [639, 442, 253, 104], "900 K": [706, 508, 314, 146]}, "seebeck_coefficient_with_scattering_by_density_of_states_microvolt_per_K": {"300 K": [442, 250, 93, 27], "600 K": [555, 358, 177, 56], "900 K": [621, 425, 235, 86]}, "seebeck_coefficient_by_axis_microvolt_per_K": {"a": {"300 K": [522, 327, 160, 53], "600 K": [639, 442, 253, 103], "900 K": [705, 508, 314, 146]}, "c": {"300 K": [520, 326, 158, 55], "600 K": [639, 442, 253, 106], "900 K": [706, 509, 315, 147]}}, "conductivity_over_relaxation_time_1e18_per_ohm_m_s": {"300 K": [0.061, 0.61, 6.0, 59], "600 K": [0.06, 0.6, 6.0, 58], "900 K": [0.059, 0.59, 5.9, 57]}, "conductivity_over_relaxation_time_by_axis_1e18_per_ohm_m_s": {"a": {"300 K": [0.05, 0.5, 5.0, 49], "600 K": [0.05, 0.5, 5.0, 48], "900 K": [0.049, 0.49, 4.9, 47]}, "c": {"300 K": [0.081, 0.81, 8.0, 78], "600 K": [0.08, 0.8, 7.9, 77], "900 K": [0.078, 0.78, 7.8, 76]}}, "undoped_seebeck_coefficient_microvolt_per_K": {"900 K": -95}, "undoped_seebeck_coefficient_with_scattering_by_density_of_states_microvolt_per_K": {"900 K": -483}, "undoped_seebeck_coefficient_by_axis_microvolt_per_K": {"a": {"900 K": 568}, "c": {"900 K": -403}}, "undoped_conductivity_over_relaxation_time_1e18_per_ohm_m_s": {"900 K": 0.0017}, "undoped_conductivity_over_relaxation_time_by_axis_1e18_per_ohm_m_s": {"a": {"900 K": 0.00081}, "c": {"900 K": 0.0035}}, "undoped_carriers_of_each_sign_per_cm3": {"900 K": 1.3e+16}, "fermi_level_below_the_valence_band_top_eV": {"300 K": [-0.09, -0.02, 0.06, 0.24], "600 K": [-0.24, -0.12, 0.02, 0.23], "900 K": [-0.41, -0.23, -0.05, 0.2]}, "conductivity_mass_in_electron_masses": {"300 K": [0.46, 0.46, 0.47, 0.48], "600 K": [0.47, 0.47, 0.47, 0.49], "900 K": [0.48, 0.48, 0.48, 0.49]}, "seebeck_mass_in_electron_masses": {"300 K": [1.2, 1.3, 1.4, 1.8], "600 K": [1.5, 1.6, 1.6, 1.9], "900 K": [1.7, 1.7, 1.8, 2.0]}, "highest_power_factor_over_relaxation_time_1e10_W_per_m_K2_s": {"300 K": 18, "600 K": 63, "900 K": 120}, "doping_at_that_power_factor_per_cm3": {"300 K": 4e+20, "600 K": 1e+21, "900 K": 1e+21}, "seebeck_coefficient_at_that_power_factor_microvolt_per_K": {"300 K": 93, "600 K": 104, "900 K": 146}, "with_a_coefficient_of_at_least_100_microvolt_per_K": {"highest_power_factor_over_relaxation_time_1e10_W_per_m_K2_s": {"300 K": 18}, "doping_at_that_power_factor_per_cm3": {"300 K": 3e+20}, "seebeck_coefficient_at_that_power_factor_microvolt_per_K": {"300 K": 102}}, "gap_of_these_bands_eV": 1.46}, "structure": {"cell": {"a": 2.83, "c": 4.539}, "sites": [["Cu", "2b", "1/3", "2/3", 0], ["H", "2b", "1/3", "2/3", 0.3802]], "relaxed_in": "r²SCAN", "starting_structure": "a measured one from the Crystallography Open Database"}, "ground_state": {"method": "r²SCAN", "program": "dft", "energy_above_hull_meV_per_atom": 116, "magnetic_order": "none"}, "notes_on_the_results": {"notes": ["The bands are r²SCAN's, corrected by a fit to HSE06's own levels at 76 k-points. Near the edges the fit misses a point that is left out of it by about 1 meV, on average.", "The bands have a gap of 1.46 eV, against a gap of 0.72 eV in r²SCAN with spin–orbit coupling.", "Within 0.3 eV of their top, the valence bands have maxima at a point near k = (0.24, 0.24, 0) (6 valleys, in one spin–orbit branch) and at a point near k = (0.24, 0.24, 0) (6 valleys, in one spin–orbit branch, 0.06 eV lower). Here k is in the reciprocal axes of the conventional cell. Valleys with a barrier of under 15 meV between them count as one. Where the coupling parts the spins, a valley that is named for a point may lie beside it.", "The undoped values hang on the gap, and the coefficient above all on the assumption that electrons and holes have the same relaxation time. At 900 K they hold only for a perfect crystal, since a real one's defects can outnumber so few carriers. At 300 and 600 K the gap is too wide for the sums to give them.", "The highest power factor is sought among the dopings of 10¹⁷ to 10²¹ per cm³ that give the coefficient the carriers' own sign, and leave the Fermi level within 0.5 eV of the gap. At 600 and 900 K it is still rising at one of those limits. At 300 K its coefficient is under 100 μV/K in size, so the carriers' own conduction of heat would leave a poor thermoelectric.", "The remaining notes are on the crystal's structure and ground state.", "Its volume ends 6% smaller than in the measured structure from which it began, which is beyond the usual error.", "Learned potentials relaxed some other structures of this formula and put them higher, and DFT didn't calculate them, so one may still be lower.", "At its size, the gap in r²SCAN is typically 20 to 40% too narrow, by our tests, and can be under half the real one."]}, "run_times": {"this_property": ["r²SCAN+SOC single point with band energies, 5 runs (4 atoms, 700 k-points): from 8 s (bands at 25 k-points) to 16 s (bands at 177 k-points) on 4 vCPUs (Intel Xeon), summing to 61 s.", "Gaussian-process model of a hybrid's correction to the bands, 3 runs: 2 s each on 4 vCPUs (AMD EPYC), summing to 6 s.", "HSE06+SOC single point with band energies, 2 runs (4 atoms, 320 k-points, light settings): 42 s (bands at 26 k-points) and 48 s (bands at 20 k-points) on 16 vCPUs (AMD EPYC).", "BoltzTraP2, band interpolation and Boltzmann transport (4 atoms, 6 bands, 442 irreducible k-points): 84 s on 4 vCPUs (AMD EPYC).", "BoltzTraP2, band interpolation and search for valleys (4 atoms, 6 bands, 442 irreducible k-points): 77 s on 4 vCPUs (AMD EPYC).", "Together these used 39 vCPU-minutes."]}}